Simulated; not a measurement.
{"formula": "Sc4BSe3", "space_group": "Cmmm", "property": "orbital make-up of the electronic states", "method": {"name": "r²SCAN, with Löwdin's projections of the states", "program": "our DFT code", "known_error": "In our tests on 61 crystals, our DFT code and VASP agreed within 0.05 eV on a centre and 1 point on a share nine times in ten, but another choice of orbitals often changes a share by 10 to 60% of itself, and typically moves a centre by 0.1 eV, or by 0.3 for an early metal's d and 0.7 for a metal's p."}, "notes": ["Our DFT code projects the states on free atoms' orbitals, made orthogonal by Löwdin's method, and our own script averages over energy, so counts and shares are approximate.", "A shell's centre is the mean energy of the middle 80% of its filled states, over all its element's atoms, and its marks are the means around their 10% and 90% points. Its count includes its share of the bonds, so a formally empty shell has one too.", "Energies are from the Fermi level, and states are counted down to −17 eV. A shell may have gaps between its marks, so its centre is a mean and needn't be a level. Weight in a distant band can pull a mark far out, and the centre too.", "Densities of states are of both spins, and are converged to about 5%, except beside narrow peaks and in dips. Those at the Fermi level are averaged over about 0.1 eV, so beside a steep edge they take in its tail.", "The rest of the states lies in shells that aren't named, such as most elements' outer s, or in no orbital, as between the atoms. Most metals' empty p shells aren't projected on, so their neighbours' counts and shares take in part of that weight.", "The d shell of Sc is wide enough to take in part of the neighbours' states, so its weight in the filled states and at the Fermi level can be too high.", "These states are calculated without spin–orbit coupling, which would split Se 4p."], "structure": {"cell": {"a": 7.661, "b": 10.724, "c": 3.73}, "sites": [["Sc", "4g", 0.2844, 0, 0], ["Sc", "4j", 0, 0.2762, 0.5], ["B", "2c", 0.5, 0, 0.5], ["Se", "2d", 0, 0, 0.5], ["Se", "4e", 0.25, 0.25, 0]], "relaxed_in": "r²SCAN", "starting_structure": "a calculated one from the Alexandria database"}, "values": {"filled_shells": {"Sc 3d": {"electrons_per_atom": 1.8, "centre_eV": -2.9, "lower_mark_eV": null, "upper_mark_eV": -0.6}, "B 2p": {"electrons_per_atom": 2.9, "centre_eV": -1.43, "lower_mark_eV": -3.1, "upper_mark_eV": -0.9}, "Se 4p": {"electrons_per_atom": 4.8, "centre_eV": -4.54, "lower_mark_eV": -6.0, "upper_mark_eV": -2.9}}, "states_at_the_fermi_level_per_eV_per_atom": 0.28, "mean_states_per_eV_per_atom_in_ranges_from_the_fermi_level": {"−1.5 to 0 eV": 0.42, "−0.3 to 0 eV": 0.23, "0 to 0.3 eV": 0.36, "0 to 1.5 eV": 0.52}, "shares_at_the_fermi_level_percent": {"Sc 3d": 84, "Se 4p": 6, "B 2p": 5, "the rest": 5}, "states_at_the_fermi_level_per_eV_per_atom_of_its_element": {"Sc 3d": 0.47, "B 2p": 0.1, "Se 4p": 0.045}}, "ground_state": {"method": "r²SCAN", "program": "our DFT code", "energy_above_hull_meV_per_atom": 32, "magnetic_order": "none"}, "notes_on_the_results": {"notes": ["Part of Sc 3d lies far down, among the s bands, which pull its lower mark down to −7.7 eV, so that isn't given as a value.", "Within 1.5 eV of the Fermi level the density of states, per eV and atom and averaged over about 0.1 eV, is highest (1.06) at the upper end of that range. Within 1.5 eV of the Fermi level it is lowest (0.12) at −0.60 eV."]}, "run_times": {"this_property": ["Our DFT code, r²SCAN single point with density of states (8 atoms, 360 k-points, 2,178-point k-mesh for the density of states): 21 s on 16 vCPUs (AMD EPYC)."]}}